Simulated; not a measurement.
{"formula": "HfTaMoO6", "space_group": "P-31c", "property": "altermagnetism and spin splitting", "method": {"name": "r²SCAN+U (U = 2.7 eV on Mo)", "program": "dft", "known_error": "Its classing of a given order agreed with a second analysis for all 137 antiferromagnets in our tests, and r²SCAN overstated the largest splitting by 40% in the one metal that we set against photoemission (Yang et al., arXiv:2405.12575)."}, "notes": ["In the calculated order, spins are opposed in all of the Mo–Mo pairs at 4.47 Å and in none at 5.30 Å. The real crystal's pattern can be another.", "The remaining notes are on the crystal's structure and ground state.", "The gap in r²SCAN+U may be too narrow, but a U on Mo or W can also open a gap in a crystal that is really a metal.", "r²SCAN+U can choose the wrong magnetic order, or give one to a crystal that really has none."], "structure": {"cell": {"a": 5.299, "c": 8.931}, "sites": [["Hf", "2c", "1/3", "2/3", 0.25], ["Ta", "2d", "2/3", "1/3", 0.25], ["Mo", "2b", 0, 0, 0], ["O", "12i", 0.0133, 0.3513, 0.6314]], "relaxed_in": "r²SCAN+U (U = 2.7 eV on Mo)", "starting_structure": "a calculated one from the Alexandria database"}, "values": {"is_altermagnet": true, "largest_spin_moment_within_a_sphere_μB": 1.85, "wave_type": "g", "mean_splitting_in_the_top_1_eV_of_filled_states_eV": 0.011, "mean_splitting_in_the_bottom_1_eV_of_empty_states_eV": 0.025, "largest_splitting_in_those_filled_states_eV": 0.053, "is_clearly_below_other_sorts_of_order": true, "best_other_order_less_best_altermagnet_meV_per_magnetic_atom": 2.3}, "ground_state": {"method": "r²SCAN+U", "program": "dft", "energy_above_hull_meV_per_atom": 101, "magnetic_order": "antiferromagnetic"}, "notes_on_the_results": {"notes": ["It is an altermagnet, of g-wave type. No translation or inversion takes one spin's atoms to the other's, but a twofold rotation does. So the two spins' bands are split, with a sign that changes across four surfaces through Γ. Of the orders that were searched, the best that isn't an altermagnet lies 2.3 meV per Mo higher. That compares the best order of each sort on the structure and k-points of the search's rougher runs, and so leaves out what each gains by relaxing. An order that alternates from cell to cell is no altermagnet. For each of the 3 distinct ways to double the cell, the one that is most like this order was also run, with no atom moved from this order's own relaxed structure. The lowest of those, which alternates across the (100) planes, lies 2.4 meV per Mo higher. The energy that is given for the best other order counts the lowest of the doubled cells too.", "The splittings leave out spin–orbit coupling, and are between each band and the same band of the other spin at its k-point. A mean splitting is over a mesh of 1,009 k-points that is skewed to keep off the planes where symmetry allows no splitting. The largest splitting found in the top 1 eV of the filled states is 0.053 eV, between −0.29 and −0.24 eV from the valence top, at a point near k = (0.38, −0.13, 0.07). Bands are paired in order of energy, which understates a splitting where they cross. Here k is in the reciprocal axes of the conventional cell."]}, "run_times": {"this_property": ["r²SCAN+U single point with band energies, 2 runs (18 atoms, 245 k-points, bands at 252 k-points, spin-polarised): 34 s each on 16 vCPUs (AMD EPYC).", "r²SCAN+U single point, 4 runs (spin-polarised): from 9 s (18 atoms, 144 k-points) to 53 s (36 atoms, 72 k-points) on 16 vCPUs (AMD EPYC), summing to 2.0 min.", "Together these used 50 vCPU-minutes."]}}